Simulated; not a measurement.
{"formula": "FeIn2PuO8", "space_group": "Cmmm", "property": "lattice thermal conductivity", "of": {"temperature_K": 600}, "method": {"name": "the phonons' Boltzmann equation with three-phonon, four-phonon and isotope scattering but none by spins, and wave-like tunnelling between branches, on forces from r²SCAN+U", "program": "The DFT code, phono3py 4.13 and FourPhonon 1.3, with our own scripts for the force constants", "known_error": "In our tests near 300 K, some in PBEsol, crystals that were too anharmonic for this method or had imaginary modes came out at 0.3 to 4 times the measured value."}, "notes": ["The crystal is taken as perfectly ordered, and any mixing of its elements on one kind of site, as in a solid solution, would usually lower the conductivity, and greatly if their masses differ widely.", "An element's sites are numbered in the order in which the structure lists them.", "Pu is taken as one isotope, and the defects that radioactive decay leaves in a real crystal, which lower its conductivity, are left out.", "Wavevectors q are in the reciprocal axes of the conventional cell.", "The vibrations are calculated without spin–orbit coupling, which can shift them with such heavy atoms.", "We haven't tested the vibrations of any compound of Np, Pu, Am or Cm against measurement.", "The remaining notes are on the crystal's structure and ground state.", "A partly filled 5f shell has several states in r²SCAN, and a calculation can end in one that is up to 0.1 eV per atom above the lowest, with another gap and another ranking of the magnetic orders.", "r²SCAN puts the filled 5f levels of plutonium too high and the empty ones too low, so the real gap may be much wider than r²SCAN's, as it was by 1.5 to 2 eV in our tests of three dioxides.", "r²SCAN+U can choose the wrong magnetic order, or give one to a crystal that really has none."], "caution": "Some of these results are doubtful; see the notes after them.", "values": {"conductivity_W_per_m_K": null}, "structure": {"cell": {"a": 6.705, "b": 7.013, "c": 6.453}, "sites": [["Fe", "2a", 0, 0, 0], ["In", "4l", 0, 0.5, 0.2381], ["Pu", "2d", 0, 0, 0.5], ["O", "4g", 0.2866, 0, 0], ["O", "4h", 0.3011, 0, 0.5], ["O", "8n", 0, 0.1826, 0.2618]], "relaxed_in": "r²SCAN+U (U = 2.5 eV on Fe)", "starting_structure": "a calculated one from the Alexandria database"}, "ground_state": {"method": "r²SCAN+U", "program": "dft", "energy_above_hull_meV_per_atom": 79, "magnetic_order": "antiferromagnetic"}, "notes_on_the_results": {"notes": ["The conductivity isn't settled, since at 600 K the calculated widths of its phonons are on average 11.9% of their frequencies, and we trust this perturbation theory only up to 8%. The fitted force constants give no imaginary phonon.", "The solution itself came to 3.30 W/(m K), as a mean over directions. That and the figures below may be far off, and count as no values. In our tests, crystals that were too anharmonic mostly came out at 0.4 to 0.9 times their measured conductivities, but CuI at 4 times. The force constants were fitted to the forces in 58 randomly displaced supercells, with Born charges found by perturbation theory with PBEsol+U, on the crystal as relaxed in that, with a U of 3.5 eV on Fe and 4 eV on Pu.", "By direction, the solution came to 4.39 W/(m K) along a, 2.15 along b and 3.37 along c.", "The forces are those of the antiferromagnetic state that was calculated, at 0 K. Its spins then have less symmetry than the crystal, so the fit averages the force constants over their domains, and misses the harmonic forces by 1.6%. Heat that the spins carry is left out, and so is their scattering of phonons. That scattering would lower the lattice's part, above all where the spins are disordered. In our test at 300 K, MnF₂, MnO and MnTe, and NiO and Fe₂O₃ with a U, came out at 0.7 to 1.4 times their measured conductivities, but Cr₂O₃ at 3.4 times.", "The heat capacity is 3.07 MJ/(m³ K). In displacements as large as classical thermal motion's, the cubic forces are 20% of the harmonic ones. The strongest bonds set that figure, which says little of a loosely held atom. Over all the modes, most of which carry little heat, the phonons' widths are on average 11.9% of their frequencies. Four-phonon collisions make 19% of the scattering of those that carry the heat.", "Half of the heat is carried by phonons below 65 cm⁻¹, and nine tenths below 244, in a spectrum that reaches 731. Half is carried by free paths of over 14 nm, in modes that hold 0.84% of the heat capacity. Half is carried by phonons that are faster than 2.9 km/s, and half by those that live longer than 3.7 ps. These medians follow whichever modes still carry the heat, so more scattering can raise them. Those figures are of the mean over directions. In the worst one, half of the heat is carried by modes that hold 0.57% of the heat capacity, and the carriers' velocities have a median component that way of 1.9 km/s, and their lifetimes a median of 2.6 ps. In the best, those are 0.24%, 3.1 km/s and 5.0 ps.", "By frequency, in steps of 50 cm⁻¹ from zero, the shares of the heat are 32, 42, 8, 4, 4, 2, 1, 1 and 1%, with 5% above 450. By branch, counted from the lowest at each wavevector, the first 6 carry 26, 28, 20, 2, 1 and 2%, and the other 30 together 21%.", "These are the 8 modes with the largest shares of the heat on this mesh of 686 wavevectors, each with its number of equivalent wavevectors, its frequency, speed and lifetime, and their joint share: branch 3 at q = (1/7, 1/7, 0), ×4, 52 cm⁻¹, 6.4 km/s, 12 ps, 4.7%; branch 2 at q = (0, 0, 1/7), ×2, 25 cm⁻¹, 3.4 km/s, 53 ps, 3.6%; branch 3 at q = (1/7, 0, 0), ×2, 50 cm⁻¹, 6.8 km/s, 14 ps, 3.6%; branch 2 at q = (1/7, 0, 0), ×2, 25 cm⁻¹, 3.4 km/s, 44 ps, 2.9%; branch 1 at q = (0, 1/7, 0), ×2, 12 cm⁻¹, 1.8 km/s, 130 ps, 2.2%; branch 1 at q = (0, 1/7, 1/7), ×4, 28 cm⁻¹, 3.1 km/s, 20 ps, 1.9%; branch 1 at q = (1/7, 0, 0), ×2, 13 cm⁻¹, 1.9 km/s, 94 ps, 1.9%; branch 3 at q = (1/7, 0, 1/7), ×4, 68 cm⁻¹, 6.2 km/s, 4.7 ps, 1.8%. The modes nearest Γ also stand for the longer waves that the mesh misses, so their shares, and those of the lowest frequencies, depend on the mesh. The four-phonon rates are sampled at random, so the lifetime and share of a mode that is scattered mostly that way can be far off.", "It would be 23% higher without four-phonon scattering, the same with one isotope of each element, and the same by relaxation times, which treat every collision as resisting the flow. Tunnelling between modes gives 21% of it, or 0.68 W/(m K), which is left out of the shares of the heat above. Our own correction for the longest sound waves, which phono3py's mesh samples poorly, gives 10% of the conductivity. In grains of 100 nm, whose walls scatter every phonon, it is 2.72 W/(m K), or 82% as much. That includes 0.68 W/(m K) of tunnelling, which was calculated again with the walls' scattering added to the modes' widths. Of the heat in those grains, tunnelling aside, half is carried below 75 cm⁻¹ and nine tenths below 310, and the lowest three branches carry 67%. With tunnelling, the conductivity within such a grain is 3.44 W/(m K) along a, 1.83 along b and 2.87 along c. Tunnelling isn't calculated again for the mean values without four-phonon scattering and with one isotope of each element, but is held at 0.68 W/(m K).", "By the fitted force constants, the lowest optical mode at Γ is 91 cm⁻¹, with 100% of its kinetic energy on O (45% on O3 and 40% on O2); and the lowest mode of the waves that double the cell, at q = (0, 0, 1/2), is 54 cm⁻¹, moving the atoms mostly along b, with 49% of its kinetic energy on Pu, 39% on In and 12% on O. A mode can be low because its atoms are heavy, so these shares needn't show which atom is held most loosely.", "At 600 K its phonons are strongly damped. Heat then also shifts their frequencies, which is left out, and can change the value by a third or more.", "A separate calculation of its harmonic spectrum, by frozen waves, found no imaginary mode at its own wavevectors.", "The remaining notes are on the crystal's structure and ground state.", "The ground state's moments on plutonium are the spins alone, without the orbital moments that spin–orbit coupling brings. The real moments on plutonium, and their order, may be quite different, or they may vanish."]}, "run_times": {"this_property": ["Drawing of randomly displaced supercells: 2 s on 4 vCPUs (AMD EPYC).", "r²SCAN+U single point, 62 runs (spin-polarised): from 1.9 min (72 atoms, 2×2×2 k-mesh) to 29 min (120 atoms, 12 k-points) on 16 vCPUs, summing to 7.7 h.", "PBEsol+U single point, 9 runs (24 atoms, spin-polarised): from 8 s (16 k-points, light settings) to 36 s (30 k-points) on 4 vCPUs, summing to 3.5 min.", "PBEsol+U single point, 2 runs (24 atoms, spin-polarised): 18 s (140 k-points) and 36 s (128 k-points) on 16 vCPUs.", "PBEsol+U search for the lowest filling of the orbitals, 2 runs (24 atoms, 12 k-points, spin-polarised, light settings): 21 s to 2.3 min each on 4 vCPUs (Intel Xeon).", "PBEsol+U relaxation, with its SCF unconverged (24 atoms, 72 k-points, spin-polarised, 3 steps): 2.2 min on 16 vCPUs (AMD EPYC).", "PBEsol+U relaxation (24 atoms, 72 k-points, spin-polarised, 11 steps): 10 min on 16 vCPUs (AMD EPYC).", "PBEsol+U single point with band energies, 2 runs (24 atoms, 140 k-points, spin-polarised): 14 s (bands at 10 k-points) and 96 s (bands at 121 k-points) on 16 vCPUs.", "PBEsol+U DFPT permittivity and Born charges with their ground state (24 atoms, 140 k-points, 840-point k-mesh for the field's response in a reduced basis, spin-polarised): 21 min on 32 vCPUs (Intel Xeon).", "phono3py and FourPhonon, phonon Boltzmann transport with three-phonon scattering and randomly sampled four-phonon processes, after a fit of force constants to given forces (12 atoms, 686 three-phonon q-points): 3.4 min on 16 vCPUs (AMD EPYC).", "Together these used 140 vCPU-hours."]}}